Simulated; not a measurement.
{"formula": "Ti3Ru4Al", "space_group": "I4/mmm", "property": "electric field gradients and quadrupole couplings", "method": {"name": "r²SCAN", "program": "dft", "known_error": "In our tests on 74 crystals, 83 quadrupole couplings of various elements lay typically 10% from the measured ones, and within 25% four times in five, though small ones can be far off."}, "notes": ["The gradients are for atoms at rest. Vzz is the tensor's principal value of largest size. A coupling is the size of eQVzz/h, for the isotope's tabulated quadrupole moment Q (Stone, IAEA, INDC(NDS)-0833, 2021). A site's number counts its element's sites in the structure's order."], "caution": "Some of these results are doubtful; see the notes after them.", "structure": {"cell": {"a": 4.304, "c": 12.192}, "sites": [["Ti", "2a", 0, 0, 0], ["Ti", "4e", 0, 0, 0.2537], ["Ru", "8g", 0, 0.5, 0.1258], ["Al", "2b", 0, 0, 0.5]], "relaxed_in": "r²SCAN", "starting_structure": "a guess, made by putting other elements into another crystal's structure, and relaxing or resizing it with learned potentials"}, "values": {"sites": {"Ti1": {"Vzz_1e21_V_per_m2": -0.52, "asymmetry": 0.0, "isotope": "49Ti", "quadrupole_coupling_size_MHz": 3.13, "highest_NQR_line_MHz": 0.67}, "Ti2": {"Vzz_1e21_V_per_m2": 0.59, "asymmetry": 0.0, "isotope": "49Ti", "quadrupole_coupling_size_MHz": 3.5, "highest_NQR_line_MHz": 0.75}, "Ru": {"Vzz_1e21_V_per_m2": 2.71, "asymmetry": 0.2, "isotope": "101Ru", "quadrupole_coupling_size_MHz": 30.1, "highest_NQR_line_MHz": 8.95}, "Al": {"Vzz_1e21_V_per_m2": -0.17, "asymmetry": 0.0, "Vzz_axis": "along c", "isotope": "27Al", "quadrupole_coupling_size_MHz": 0.618, "highest_NQR_line_MHz": 0.185}}}, "ground_state": {"method": "r²SCAN", "program": "dft", "energy_above_hull_meV_per_atom": 0, "magnetic_order": "none"}, "notes_on_the_results": {"notes": ["By Löwdin's projections, Al's p orbital along the axis of Vzz holds 0.82 electrons, and the two across it 0.81 each on average. These counts move charge from anions to cations, so they compare only between sites with like neighbours, and to about 0.03 electron. In our tests an imbalance of under 0.2 electron followed the gradient poorly.", "At Ti1, Ti2 and Ru, a coarser mesh of k-points may change the gradient by up to a quarter, or by 0.04 × 10²¹ V/m² where it is small."]}, "run_times": {"this_property": ["r²SCAN single point with electric field gradients (8 atoms, 4,000 k-points): 17 s on 16 vCPUs (AMD EPYC).", "r²SCAN single point with electric field gradients (8 atoms, 1,728 k-points): 15 s on 4 vCPUs (AMD EPYC).", "r²SCAN single point (8 atoms, 800 k-points): 17 s on 4 vCPUs (AMD EPYC).", "Together these used 6.7 vCPU-minutes."]}}